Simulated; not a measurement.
{"series": "XPS lines: Cl in place of O at the interface, for orthorhombic Hf₀.₅Zr₀.₅O₂ between electrodes, by the electrode", "what_changes": "the electrode. The atom with the hole differs too, as each member says", "about": "These values are gathered from the members' own records, and the series may have further members that aren't given here. A pair of members is compared in the methods that have both. The methods disagree on it if two put it in opposite orders, each by more than any stated margin, and it's otherwise too close to tell if one is within that margin. Signs are counted likewise. A percentage is null where the mean size is within the margin. Agreement between methods doesn't show that they're right.", "quantities": [{"quantity": "the added atom's Cl 2p₃/₂ binding energy from the Fermi level, in eV", "methods_and_checks": ["XPS binding energies by ΔSCF in VASP 6.6.1, with plane waves to 420 eV and PAW potentials, in the meta-GGA r²SCAN, the meta-GGA LAK and the GGA PBEsol, each self-consistent. A binding energy is the total energy with one core electron taken from one atom, less the ground state's, with the atoms held. The valence electrons relax about the hole. The hole is spherical and has no spin, and the other core electrons are frozen, so there are no multiplets, spin–orbit splittings, satellites or widths. The structures were relaxed beforehand in our DFT code's r²SCAN. The runs have the one k-point (¼, ¼, 0), 0.2 eV of Gaussian smearing and no spin. The electron goes to the Fermi level, so the cell stays neutral. The hole's periodic images are removed by this study's own model of a Gaussian charge between grounded plates, with the oxide's calculated optical permittivity. The metal's electrons screen the hole, partly on its own atom, whose gain is counted in the bands within about 1 eV of the Fermi level. Holes are made only in the metal and within about 5.5 Å of it, since in so small a cell a further one and its images can pull the oxide's conduction band down to the Fermi level. The defect has the lowest form that a search found near its site, from starts that were built by rule or proposed by learned potentials. It's named as it was built, and its bonds show what it became. Only a few of the added and near atoms have a hole. Most near ones were picked for a bond to an added atom or for the largest change of their potential in our DFT code, so they aren't typical. The Fermi level sets its charge. Its own images are removed by that model too, with the static permittivity and a charge that is fitted to the far atoms' levels. Each binding energy is calculated as a difference from the same line in a gas, and put on an absolute scale by the measured Cl 2p₃/₂ at 207.22 eV in HCl (as given in Jolly, Lawrence Berkeley Laboratory report LBL-2565, 1974, on an old scale that is probably about 0.2 eV low). A shift uses no measured value. Against measurements, this study's HSE06 values (r²SCAN's at metals) were off on average by 0.32 eV (28.4%) in 55 shifts of atoms at interfaces or defects (with the right sign in 50 of the 51 of 0.3 eV or more), 0.33 eV (12.1%) in 16 shifts between layers (with the right sign in 16 of the 16 of 0.3 eV or more) and 0.42 eV (42% of a typical shift of 1 eV) in 38 lines counted from another element's or from a metal's Fermi level. Our marks are 25% with nine right signs in ten for each of the first two groups, and 0.5 eV for the third. By those, the first misses. Without GeO₂'s values, whose miss led us to change Ge's PAW file, the first group was 0.29 eV (26.6%) off, and the first misses. 49 more measured values have no calculated one. A measured peak's assignment to a bonding is itself often inferred, and some were measured on another shell, as Ga's and Ge's 3d. As a test of the frozen core, HSE06's shifts between gas molecules were set against all-electron ΔSCF in PySCF: Cl 2p was, on average over 2 shifts, 0.04 eV (4%) too large. Each value is one atom's, in one small model, and atoms of one bonding differ by a few tenths of an eV in a glass. The core is frozen but for the hole."], "members": [{"member": "TiN(111) with 5.6 more O per nm²: Cl in place of O (built at O146), 1.5 Å into the orthorhombic Hf₀.₅Zr₀.₅O₂ from the electrode's outer plane at interface 1: Cl375, added, with bonds to three Ti and two Hf", "r²SCAN": 201.92, "LAK": 202.07, "PBEsol": 201.71}, {"member": "TiN(111) with 5.6 more O per nm²: Cl in place of O (built at O351), 1.6 Å into the orthorhombic Hf₀.₅Zr₀.₅O₂ from the electrode's outer plane at interface 2: Cl375, added, with bonds to three Ti and three Zr", "r²SCAN": 201.3, "LAK": 201.42, "PBEsol": 201.12}, {"member": "TiN(111): Cl in place of O (built at O142), 1.6 Å into the orthorhombic Hf₀.₅Zr₀.₅O₂ from the electrode's outer plane at interface 1: Cl357, added, with bonds to three Ti and two Zr", "note": "With the defect, O141 lies 3.0 Å from its own site in the clean stack; Cl357 lies 2.8 Å from the site of O142, on which it was put; O141 has moved onto the site of O142; 7 bonds beyond the defect's own atoms have formed or broken, so the changes include a rearrangement of the stack.", "r²SCAN": 201.17, "LAK": 201.25, "PBEsol": 201.06}, {"member": "W(001) with 6.0 more O per nm²: Cl in place of O (built at O83), 1.5 Å into the orthorhombic Hf₀.₅Zr₀.₅O₂ from the electrode's outer plane at interface 1: Cl275, added, with bonds to two W and one Zr", "note": "With the defect, 4 bonds beyond the defect's own atoms have formed or broken, so the changes include a rearrangement of the stack.", "r²SCAN": 199.64, "LAK": 199.67, "PBEsol": 199.67}], "agreement": {"margin": 0.1, "all methods": {"on_each_member's_sign": {"agree": 4, "disagree": 0}, "on_each_pair's_order": {"agree": 5, "disagree": 0, "too_close_to_tell": 1}}, "LAK against r²SCAN": {"on_each_member's_sign": {"agree": 4, "disagree": 0}, "on_each_pair's_order": {"agree": 6, "disagree": 0}, "mean_difference": 0.095, "mean_absolute_difference_as_percent_of_the_mean_size": 0.0, "mean_absolute_difference_in_changes_between_members_as_percent_of_their_mean_size": 5.7}, "PBEsol against r²SCAN": {"on_each_member's_sign": {"agree": 4, "disagree": 0}, "on_each_pair's_order": {"agree": 5, "disagree": 0, "too_close_to_tell": 1}, "mean_difference": -0.117, "mean_absolute_difference_as_percent_of_the_mean_size": 0.1, "mean_absolute_difference_in_changes_between_members_as_percent_of_their_mean_size": 11.3}}}, {"quantity": "the change that the defect makes in an atom's Ti 2p binding energy, in eV", "methods_and_checks": ["XPS binding energies by ΔSCF in VASP 6.6.1, with plane waves to 420 eV and PAW potentials, in the meta-GGA r²SCAN, the meta-GGA LAK and the GGA PBEsol, each self-consistent. A binding energy is the total energy with one core electron taken from one atom, less the ground state's, with the atoms held. The valence electrons relax about the hole. The hole is spherical and has no spin, and the other core electrons are frozen, so there are no multiplets, spin–orbit splittings, satellites or widths. The structures were relaxed beforehand in our DFT code's r²SCAN. The runs have the one k-point (¼, ¼, 0), 0.2 eV of Gaussian smearing and no spin. The electron goes to the Fermi level, so the cell stays neutral. The hole's periodic images are removed by this study's own model of a Gaussian charge between grounded plates, with the oxide's calculated optical permittivity. The metal's electrons screen the hole, partly on its own atom, whose gain is counted in the bands within about 1 eV of the Fermi level. Holes are made only in the metal and within about 5.5 Å of it, since in so small a cell a further one and its images can pull the oxide's conduction band down to the Fermi level. The defect has the lowest form that a search found near its site, from starts that were built by rule or proposed by learned potentials. It's named as it was built, and its bonds show what it became. Only a few of the added and near atoms have a hole. Most near ones were picked for a bond to an added atom or for the largest change of their potential in our DFT code, so they aren't typical. The Fermi level sets its charge. Its own images are removed by that model too, with the static permittivity and a charge that is fitted to the far atoms' levels. Each binding energy is calculated as a difference from the same line in a gas, and put on an absolute scale by the measured Ti 2p₃/₂ at 465.4 eV in TiCl₄ (as given in Kahk, Faraday Discuss., 236, 364, 2022). A shift uses no measured value. Against measurements, this study's HSE06 values (r²SCAN's at metals) were off on average by 0.32 eV (28.4%) in 55 shifts of atoms at interfaces or defects (with the right sign in 50 of the 51 of 0.3 eV or more), 0.33 eV (12.1%) in 16 shifts between layers (with the right sign in 16 of the 16 of 0.3 eV or more) and 0.42 eV (42% of a typical shift of 1 eV) in 38 lines counted from another element's or from a metal's Fermi level. Our marks are 25% with nine right signs in ten for each of the first two groups, and 0.5 eV for the third. By those, the first misses. Without GeO₂'s values, whose miss led us to change Ge's PAW file, the first group was 0.29 eV (26.6%) off, and the first misses. 49 more measured values have no calculated one. A measured peak's assignment to a bonding is itself often inferred, and some were measured on another shell, as Ga's and Ge's 3d. As a test of the frozen core, HSE06's shifts between gas molecules were set against all-electron ΔSCF in PySCF: Ti 2p was, in one shift, 0.29 eV (7%) too large. Each value is one atom's, in one small model, and atoms of one bonding differ by a few tenths of an eV in a glass. The core is frozen but for the hole."], "members": [{"member": "TiN(111) with 5.6 more O per nm²: Cl in place of O (built at O146), 1.5 Å into the orthorhombic Hf₀.₅Zr₀.₅O₂ from the electrode's outer plane at interface 1: Ti127, bonded to the added Cl, with bonds to three N, two O and one Cl", "r²SCAN": -0.36, "LAK": -0.38, "PBEsol": -0.33}, {"member": "TiN(111) with 5.6 more O per nm²: Cl in place of O (built at O351), 1.6 Å into the orthorhombic Hf₀.₅Zr₀.₅O₂ from the electrode's outer plane at interface 2: Ti11, bonded to the added Cl, with bonds to three N, two O and one Cl", "r²SCAN": -0.41, "LAK": -0.42, "PBEsol": -0.38}, {"member": "TiN(111): Cl in place of O (built at O142), 1.6 Å into the orthorhombic Hf₀.₅Zr₀.₅O₂ from the electrode's outer plane at interface 1: Ti130, 3.8 Å from the defect's centre, with bonds to three N and two O", "note": "With the defect, O141 lies 3.0 Å from its own site in the clean stack; Cl357 lies 2.8 Å from the site of O142, on which it was put; O141 has moved onto the site of O142; 7 bonds beyond the defect's own atoms have formed or broken, so the changes include a rearrangement of the stack.", "r²SCAN": -0.21, "LAK": -0.19, "PBEsol": -0.24}], "agreement": {"margin": 0.1, "all methods": {"on_each_member's_sign": {"agree": 3, "disagree": 0}, "on_each_pair's_order": {"agree": 1, "disagree": 0, "too_close_to_tell": 2}}, "LAK against r²SCAN": {"on_each_member's_sign": {"agree": 3, "disagree": 0}, "on_each_pair's_order": {"agree": 2, "disagree": 0, "too_close_to_tell": 1}, "mean_difference": -0.00333, "mean_absolute_difference_as_percent_of_the_mean_size": 5.1, "mean_absolute_difference_in_changes_between_members_as_percent_of_their_mean_size": 20.0}, "PBEsol against r²SCAN": {"on_each_member's_sign": {"agree": 3, "disagree": 0}, "on_each_pair's_order": {"agree": 1, "disagree": 0, "too_close_to_tell": 2}, "mean_difference": 0.01, "mean_absolute_difference_as_percent_of_the_mean_size": 9.2, "mean_absolute_difference_in_changes_between_members_as_percent_of_their_mean_size": 30.0}}}, {"quantity": "the change that the defect makes in an atom's O 1s binding energy, in eV", "methods_and_checks": ["XPS binding energies by ΔSCF in VASP 6.6.1, with plane waves to 420 eV and PAW potentials, in the meta-GGA r²SCAN, the meta-GGA LAK and the GGA PBEsol, each self-consistent. A binding energy is the total energy with one core electron taken from one atom, less the ground state's, with the atoms held. The valence electrons relax about the hole. The hole is spherical and has no spin, and the other core electrons are frozen, so there are no multiplets, spin–orbit splittings, satellites or widths. The structures were relaxed beforehand in our DFT code's r²SCAN. The runs have the one k-point (¼, ¼, 0), 0.2 eV of Gaussian smearing and no spin. The electron goes to the Fermi level, so the cell stays neutral. The hole's periodic images are removed by this study's own model of a Gaussian charge between grounded plates, with the oxide's calculated optical permittivity. The metal's electrons screen the hole, partly on its own atom, whose gain is counted in the bands within about 1 eV of the Fermi level. Holes are made only in the metal and within about 5.5 Å of it, since in so small a cell a further one and its images can pull the oxide's conduction band down to the Fermi level. The defect has the lowest form that a search found near its site, from starts that were built by rule or proposed by learned potentials. It's named as it was built, and its bonds show what it became. Only a few of the added and near atoms have a hole. Most near ones were picked for a bond to an added atom or for the largest change of their potential in our DFT code, so they aren't typical. The Fermi level sets its charge. Its own images are removed by that model too, with the static permittivity and a charge that is fitted to the far atoms' levels. Each binding energy is calculated as a difference from the same line in a gas, and put on an absolute scale by the measured O 1s at 539.9 eV in H₂O (as given in Huang, J. Chem. Theory Comput., 20, 7990, 2024). A shift uses no measured value. Against measurements, this study's HSE06 values (r²SCAN's at metals) were off on average by 0.32 eV (28.4%) in 55 shifts of atoms at interfaces or defects (with the right sign in 50 of the 51 of 0.3 eV or more), 0.33 eV (12.1%) in 16 shifts between layers (with the right sign in 16 of the 16 of 0.3 eV or more) and 0.42 eV (42% of a typical shift of 1 eV) in 38 lines counted from another element's or from a metal's Fermi level. Our marks are 25% with nine right signs in ten for each of the first two groups, and 0.5 eV for the third. By those, the first misses. Without GeO₂'s values, whose miss led us to change Ge's PAW file, the first group was 0.29 eV (26.6%) off, and the first misses. 49 more measured values have no calculated one. A measured peak's assignment to a bonding is itself often inferred, and some were measured on another shell, as Ga's and Ge's 3d. Of the shifts in the first two groups, O's 12 were 0.50 eV (32.1%) off. As a test of the frozen core, HSE06's shifts between gas molecules were set against all-electron ΔSCF in PySCF: O 1s was, on average over 15 shifts, 0.02 eV (1%) off. Each value is one atom's, in one small model, and atoms of one bonding differ by a few tenths of an eV in a glass. The core is frozen but for the hole."], "members": [{"member": "TiN(111) with 5.6 more O per nm²: Cl in place of O (built at O351), 1.6 Å into the orthorhombic Hf₀.₅Zr₀.₅O₂ from the electrode's outer plane at interface 2: O366, 3.3 Å from the defect's centre, with bonds to three Ti and two Zr", "r²SCAN": 0.26, "LAK": 0.25, "PBEsol": 0.24}, {"member": "TiN(111): Cl in place of O (built at O142), 1.6 Å into the orthorhombic Hf₀.₅Zr₀.₅O₂ from the electrode's outer plane at interface 1: O141, 2.9 Å from the defect's centre, with bonds to three Ti and one Zr", "note": "With the defect, O141 lies 3.0 Å from its own site in the clean stack; Cl357 lies 2.8 Å from the site of O142, on which it was put; O141 has moved onto the site of O142; 7 bonds beyond the defect's own atoms have formed or broken, so the changes include a rearrangement of the stack.", "r²SCAN": 0.31, "LAK": 0.35, "PBEsol": 0.25}, {"member": "W(001) with 6.0 more O per nm²: Cl in place of O (built at O83), 1.5 Å into the orthorhombic Hf₀.₅Zr₀.₅O₂ from the electrode's outer plane at interface 1: O85, 2.7 Å from the defect's centre, with bonds to two Zr and one W", "note": "With the defect, 4 bonds beyond the defect's own atoms have formed or broken, so the changes include a rearrangement of the stack.", "r²SCAN": 0.41, "LAK": 0.44, "PBEsol": 0.35}], "agreement": {"margin": 0.1, "all methods": {"on_each_member's_sign": {"agree": 3, "disagree": 0}, "on_each_pair's_order": {"agree": 1, "disagree": 0, "too_close_to_tell": 2}}, "LAK against r²SCAN": {"on_each_member's_sign": {"agree": 3, "disagree": 0}, "on_each_pair's_order": {"agree": 1, "disagree": 0, "too_close_to_tell": 2}, "mean_difference": 0.02, "mean_absolute_difference_as_percent_of_the_mean_size": 8.2, "mean_absolute_difference_in_changes_between_members_as_percent_of_their_mean_size": null}, "PBEsol against r²SCAN": {"on_each_member's_sign": {"agree": 3, "disagree": 0}, "on_each_pair's_order": {"agree": 1, "disagree": 0, "too_close_to_tell": 2}, "mean_difference": -0.0467, "mean_absolute_difference_as_percent_of_the_mean_size": 14.3, "mean_absolute_difference_in_changes_between_members_as_percent_of_their_mean_size": null}}}, {"quantity": "the change that the defect makes in an atom's Zr 3d binding energy, in eV", "methods_and_checks": ["XPS binding energies by ΔSCF in VASP 6.6.1, with plane waves to 420 eV and PAW potentials, in the meta-GGA r²SCAN, the meta-GGA LAK and the GGA PBEsol, each self-consistent. A binding energy is the total energy with one core electron taken from one atom, less the ground state's, with the atoms held. The valence electrons relax about the hole. The hole is spherical and has no spin, and the other core electrons are frozen, so there are no multiplets, spin–orbit splittings, satellites or widths. The structures were relaxed beforehand in our DFT code's r²SCAN. The runs have the one k-point (¼, ¼, 0), 0.2 eV of Gaussian smearing and no spin. The electron goes to the Fermi level, so the cell stays neutral. The hole's periodic images are removed by this study's own model of a Gaussian charge between grounded plates, with the oxide's calculated optical permittivity. The metal's electrons screen the hole, partly on its own atom, whose gain is counted in the bands within about 1 eV of the Fermi level. Holes are made only in the metal and within about 5.5 Å of it, since in so small a cell a further one and its images can pull the oxide's conduction band down to the Fermi level. The defect has the lowest form that a search found near its site, from starts that were built by rule or proposed by learned potentials. It's named as it was built, and its bonds show what it became. Only a few of the added and near atoms have a hole. Most near ones were picked for a bond to an added atom or for the largest change of their potential in our DFT code, so they aren't typical. The Fermi level sets its charge. Its own images are removed by that model too, with the static permittivity and a charge that is fitted to the far atoms' levels. Each binding energy is calculated as a difference from the same line in a gas. A shift uses no measured value. Against measurements, this study's HSE06 values (r²SCAN's at metals) were off on average by 0.32 eV (28.4%) in 55 shifts of atoms at interfaces or defects (with the right sign in 50 of the 51 of 0.3 eV or more), 0.33 eV (12.1%) in 16 shifts between layers (with the right sign in 16 of the 16 of 0.3 eV or more) and 0.42 eV (42% of a typical shift of 1 eV) in 38 lines counted from another element's or from a metal's Fermi level. Our marks are 25% with nine right signs in ten for each of the first two groups, and 0.5 eV for the third. By those, the first misses. Without GeO₂'s values, whose miss led us to change Ge's PAW file, the first group was 0.29 eV (26.6%) off, and the first misses. 49 more measured values have no calculated one. A measured peak's assignment to a bonding is itself often inferred, and some were measured on another shell, as Ga's and Ge's 3d. As a test of the frozen core, HSE06's shifts between gas molecules were set against all-electron ΔSCF in PySCF: Zr 3d was, in one shift, 0.09 eV (4%) too large. Each value is one atom's, in one small model, and atoms of one bonding differ by a few tenths of an eV in a glass. The core is frozen but for the hole."], "members": [{"member": "TiN(111) with 5.6 more O per nm²: Cl in place of O (built at O351), 1.6 Å into the orthorhombic Hf₀.₅Zr₀.₅O₂ from the electrode's outer plane at interface 2: Zr339, bonded to the added Cl, with bonds to six O and one Cl", "note": "In PBEsol the hole on Zr339 with the defect takes much of an electron from the metal, so its line is a well-screened state's, up to about 1 eV under the poorly screened one. In LAK and PBEsol the hole on Zr339 in the clean stack takes much of an electron from the metal, so its line is a well-screened state's, up to about 1 eV under the poorly screened one.", "PBEsol": -0.21}, {"member": "TiN(111): Cl in place of O (built at O142), 1.6 Å into the orthorhombic Hf₀.₅Zr₀.₅O₂ from the electrode's outer plane at interface 1: Zr158, 4.0 Å from the defect's centre, with bonds to seven O", "note": "With the defect, O141 lies 3.0 Å from its own site in the clean stack; Cl357 lies 2.8 Å from the site of O142, on which it was put; O141 has moved onto the site of O142; 7 bonds beyond the defect's own atoms have formed or broken, so the changes include a rearrangement of the stack. In r²SCAN, LAK and PBEsol the hole on Zr158 with the defect takes much of an electron from the metal, so its line is a well-screened state's, up to about 1 eV under the poorly screened one. In r²SCAN, LAK and PBEsol the hole on Zr158 in the clean stack takes much of an electron from the metal, so its line is a well-screened state's, up to about 1 eV under the poorly screened one.", "r²SCAN": -0.03, "LAK": -0.02, "PBEsol": -0.03}, {"member": "W(001) with 6.0 more O per nm²: Cl in place of O (built at O83), 1.5 Å into the orthorhombic Hf₀.₅Zr₀.₅O₂ from the electrode's outer plane at interface 1: Zr95, 3.4 Å from the defect's centre, with bonds to six O", "note": "With the defect, 4 bonds beyond the defect's own atoms have formed or broken, so the changes include a rearrangement of the stack. In r²SCAN, LAK and PBEsol the hole on Zr95 with the defect takes much of an electron from the metal, so its line is a well-screened state's, up to about 1 eV under the poorly screened one. In r²SCAN, LAK and PBEsol the hole on Zr95 in the clean stack takes much of an electron from the metal, so its line is a well-screened state's, up to about 1 eV under the poorly screened one.", "r²SCAN": 0.27, "LAK": 0.32, "PBEsol": 0.21}], "agreement": {"margin": 0.1, "all methods": {"on_each_member's_sign": {"agree": 1, "disagree": 0, "too_close_to_tell": 1}, "on_each_pair's_order": {"agree": 1, "disagree": 0}}, "r²SCAN against PBEsol": {"on_each_member's_sign": {"agree": 1, "disagree": 0, "too_close_to_tell": 1}, "on_each_pair's_order": {"agree": 1, "disagree": 0}, "mean_difference": 0.03, "mean_absolute_difference_as_percent_of_the_mean_size": 25.0, "mean_absolute_difference_in_changes_between_members_as_percent_of_their_mean_size": 25.0}, "LAK against PBEsol": {"on_each_member's_sign": {"agree": 1, "disagree": 0, "too_close_to_tell": 1}, "on_each_pair's_order": {"agree": 1, "disagree": 0}, "mean_difference": 0.06, "mean_absolute_difference_as_percent_of_the_mean_size": 50.0, "mean_absolute_difference_in_changes_between_members_as_percent_of_their_mean_size": 41.7}}}]}